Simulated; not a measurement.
{"material": "amorphous Sn₆₄Zn₃₆ oxide", "nominal_atomic_percent": {"O": 62.12, "Sn": 24.24, "Zn": 13.64}, "how_its_cells_were_made": "The learned potential PET-MAD-S 1.6 cooled 6 melts of about 99 atoms (starting temperature 3200 to 4000 K) at 72 to 210 K/ps, with its pressure corrected to DFT's, to 45% of their starting temperature, and then to 300 K in a few ps. VASP, in r²SCAN+rVV10 without spin, then relaxed each glass's atoms and volume at 0 K. Springs kept the hot anions from pairing. So fast a quench leaves more disorder than a real glass has, and the composition may really crystallise or unmix.", "cell": "Number 2 of 6. One cell's values scatter about the glass's.", "atoms_in_the_cell": {"O": 61, "Sn": 24, "Zn": 13}, "structure": {"method": "A learned potential's quench, last relaxed in r²SCAN+rVV10 by our DFT code.", "cubic_cell_side_angstrom": 10.609, "positions_angstrom": {"O": [[0.32, 6.31, 6.09], [2.49, 4.81, 6.69], [1.67, 1.26, 3.65], [8.26, 0.16, 1.63], [6.95, 2.3, 0.4], [4.45, 1.94, 5.52], [5.43, 10.52, 0.76], [2.43, 9.2, 2.84], [7.53, 4.09, 5.45], [9.93, 3.51, 7.14], [3.99, 8.87, 8.43], [2.3, 3.49, 9.4], [9.89, 2.71, 9.59], [6.94, 1.4, 3.83], [7.62, 9.91, 5.44], [4.5, 0.48, 3.24], [4.78, 9.71, 5.8], [8.58, 6.46, 3.87], [5.14, 3.13, 2.61], [1.49, 2.25, 6.23], [8.28, 3.98, 2.49], [0.2, 5.57, 9.07], [8.65, 6.0, 7.68], [7.33, 1.29, 6.99], [5.4, 5.45, 3.89], [5.43, 4.75, 10.54], [5.02, 8.24, 3.3], [6.63, 7.09, 5.85], [9.52, 7.55, 1.17], [9.31, 8.65, 8.88], [2.2, 0.91, 8.39], [4.74, 1.77, 8.89], [5.99, 6.64, 8.35], [7.28, 3.86, 8.32], [10.31, 0.36, 7.11], [6.75, 6.22, 1.88], [10.24, 2.12, 1.64], [2.89, 4.0, 4.12], [0.28, 4.34, 4.1], [6.6, 9.57, 8.0], [1.4, 8.09, 8.52], [1.8, 7.01, 0.7], [0.13, 9.95, 0.8], [7.11, 8.4, 10.59], [2.77, 9.64, 10.58], [8.31, 0.27, 9.59], [9.51, 1.57, 4.6], [0.26, 4.91, 1.41], [3.1, 5.99, 9.29], [4.99, 4.61, 6.79], [8.26, 5.42, 10.46], [2.81, 1.51, 1.3], [2.86, 6.58, 3.99], [3.91, 7.33, 6.09], [2.95, 4.76, 1.54], [4.79, 7.31, 0.61], [7.52, 8.8, 2.99], [9.53, 8.44, 6.44], [2.0, 9.67, 5.78], [0.5, 7.08, 3.2], [10.24, 9.64, 4.09]], "Sn": [[10.01, 7.59, 4.72], [10.3, 7.2, 7.88], [6.5, 6.51, 10.29], [8.5, 10.06, 7.45], [6.67, 7.18, 3.83], [9.12, 4.43, 8.9], [6.04, 0.65, 5.54], [8.93, 5.76, 1.81], [8.95, 9.2, 0.18], [4.92, 5.05, 1.85], [3.18, 7.78, 10.07], [5.43, 8.22, 7.13], [1.59, 5.4, 2.94], [1.65, 5.13, 10.45], [8.43, 10.5, 3.65], [3.86, 5.41, 5.32], [8.81, 1.71, 0.36], [6.89, 5.3, 6.91], [0.61, 0.59, 5.23], [3.6, 10.28, 1.62], [3.43, 8.58, 4.49], [2.25, 9.66, 7.78], [3.5, 2.17, 3.64], [0.78, 4.24, 6.0]], "Zn": [[0.95, 0.8, 1.78], [8.47, 2.57, 6.16], [3.43, 1.97, 7.17], [3.66, 4.54, 8.26], [6.09, 8.83, 1.59], [6.12, 1.42, 1.95], [9.78, 3.02, 3.24], [6.08, 0.2, 9.47], [6.82, 3.64, 3.75], [3.12, 1.84, 10.04], [5.99, 3.13, 9.55], [0.79, 8.34, 1.7], [0.43, 1.95, 8.12]]}}, "density": {"method": "The volume that VASP's r²SCAN+rVV10 gave after the learned potential's quench.", "known_error": "It was 4% from the measured density (root mean square) in 45 oxide glasses and dense films.", "g_per_cm3": 6.5}, "thermal_conductivity": {"method": "Calculated by the harmonic theory of Allen and Feldman, in r²SCAN+rVV10 without spin, by our plane-wave PAW DFT code. That relaxed the cell's atoms again at its volume, to 0.003 eV/Å, and found its force constants by perturbation theory, at 500 eV and Γ. They were interpolated to 4×4×4 wavevectors, with the long-ranged forces of the Born charges. A mode's diffusivity sums its couplings to the others by the heat flux, and we gave that sum's delta function a Gaussian's standard deviation of 1.1 meV, which is four spacings of the lower half of the modes. The modes have Bose–Einstein statistics, and the structure is frozen at every temperature. Anharmonicity, the long free paths of sound waves, any electrons' heat and a film's interfaces are left out.", "known_error": "It usually reads low, and it failed its check on films. For about 55 bulk oxide glasses at room temperature, it gave a median 0.8 of the measured value, and 0.65 to 1.1 for eight in ten. About a quarter of those were measured as diffusivities, which we multiplied by our own heat capacities. For 19 oxide and nitride films the median was 0.8 too, but that range was 0.5 to 1.6, and it predicted the changes between one laboratory's films no better than assuming none. In–Zn and In–Ga–Zn oxides read 0.45 to 0.75, and no oxide of Hf or Zr could be checked. Other temperatures are nearly unchecked, and the cold values can be much lower still, as Si₃N₄'s was at 100 K.", "at_300_k_w_per_m_k": 0.848, "along_x_y_and_z_at_300_k_w_per_m_k": [0.886, 0.815, 0.844], "by_temperature_w_per_m_k": {"100 K": 0.469, "150 K": 0.619, "200 K": 0.724, "250 K": 0.797, "300 K": 0.848, "400 K": 0.911, "500 K": 0.945, "600 K": 0.966}}, "dielectric_response": {"method": "Perturbation theory in r²SCAN+rVV10 by our DFT code, on a shifted 2×2×2 mesh, with the ions' part from the harmonic modes at Γ. One soft mode can dominate that part in a cell.", "known_error": "These weren't themselves checked against measurements. In 356 oxide cells both constants were a median 2% above those of a method in VASP, whose static constant erred by about 25% against measured oxides. That one was 1.6 to 1.8 times too high for five of nine films with much La or Zr, and only 0.4 to 0.6 of the four highest measured constants, those of Nb₂O₅, SrTa₂O₆, LaLuO₃ and a bismuth borate.", "electronic_dielectric_constant": 4.42, "static_dielectric_constant": 15.8, "mean_born_charges_e": {"O": -2.09, "Sn": 4.1, "Zn": 2.25}}, "notes_on_the_results": {"remarks": ["1 of the 6 melts showed Bragg peaks at first, and ended amorphous only when cooled again, faster."]}, "run_times": ["r²SCAN+rVV10 relaxation, perturbation theory with a field and Allen–Feldman sums in our DFT code (98 atoms): 506 s on 16 vCPUs (AMD EPYC)."]}